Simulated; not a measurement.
{"formula": "Ba3Al2UO8", "space_group": "P-3m1", "property": "refractive index and optical absorption", "method": {"name": "r²SCAN+U by independent particles, moved to HSE06's gap, without excitons, local fields, phonons or spin–orbit coupling", "program": "dft", "known_error": "We have no test on magnets, and in our tests on 54 other crystals with direct gaps over 1.2 eV, it missed the refractive index measured below the gap by 3% on average."}, "notes": ["In a magnet one shift for all transitions is crude, and those within an ion's own shell, which colour many such crystals, are missing. With uranium, spin–orbit coupling could lower the edge by anything from almost nothing to about 1.2 eV, and no value from this spectrum is corrected for that. If p, d or f levels of uranium form a band edge, spin–orbit coupling mixes them, which can brighten a weak or forbidden transition, though not one that parity forbids, and can shrink the spread between polarisations. r²SCAN+U misplaces the f levels of uranium, so the transitions from or to them are unreliable.", "Spin–orbit coupling, which is left out, splits a partly filled f shell, and may change the gap and this spectrum markedly.", "The onsets share the error of HSE06's gap. We have no test on such magnets, and in our tests on four magnetic dioxides of actinides HSE06 missed the measured gap by 0.3 eV on average.", "The remaining notes are on the crystal's structure and ground state.", "The ground state's moments on uranium are the spins alone, without the orbital moments that spin–orbit coupling brings. The real moments on uranium, and their order, may be quite different, or they may vanish.", "In our tests on UO₂, CeO₂ and CeF₃, the gap in r²SCAN+U was about 1 to 3 eV too narrow (against the measured gaps in Chen and Kaltsoyannis, J. Phys. Chem. C 126, 11426, 2022; Lukens et al., Chemical Science, 2023; and Itoh et al., Journal of Luminescence, 2009).", "With spin–orbit coupling a gap in r²SCAN+U is usually too narrow, so it needn't be nearer the real one than the gap without.", "r²SCAN+U can choose the wrong magnetic order, or give one to a crystal that really has none."], "caution": "Some of these results are doubtful; see the notes after them.", "values": {"refractive_index_at_long_wavelengths": 1.86, "electronic_permittivity": 3.46, "refractive_index_at_589_nm": 1.89, "refractive_index_at_589_nm_by_polarisation": {"across c": 1.88, "along c": 1.92}, "birefringence_at_long_wavelengths": 0.048, "birefringence_at_589_nm": 0.049, "abbe_number": 37, "onset_of_direct_absorption_at_1_per_μm_eV": 3.38, "onset_above_band_gap_eV": 0.11, "onset_of_direct_absorption_at_10_per_μm_eV": 6.07, "direct_absorption_at_589_nm_per_μm": 0, "efficiency_of_an_ideal_solar_cell_0.5_μm_thick_by_direct_absorption_percent": 1.0}, "structure": {"cell": {"a": 5.898, "c": 7.549}, "sites": [["Ba", "1a", 0, 0, 0], ["Ba", "2d", "1/3", "2/3", 0.3187], ["Al", "2d", "1/3", "2/3", 0.78], ["U", "1b", 0, 0, 0.5], ["O", "2d", "1/3", "2/3", 0.0062], ["O", "6i", 0.1734, 0.8266, 0.6836]], "relaxed_in": "r²SCAN+U (U = 1 eV on uranium)", "starting_structure": "a calculated one from the Alexandria database"}, "ground_state": {"method": "r²SCAN+U", "program": "dft", "energy_above_hull_meV_per_atom": 52, "magnetic_order": "ferromagnetic", "kind_of_order_is_decided_in_this_method": false}, "notes_on_the_results": {"notes": ["Every transition is moved up by 1.24 eV, which makes the least direct gap 3.27 eV, as in HSE06. That is also its band gap.", "The transition across r²SCAN+U's least direct gap, at A, is forbidden or nearly so: its Kane energy 2|p|²/m is under 0.01 eV. The first transition at that point whose mean Kane energy is 1 eV or more lies 2.79 eV higher.", "Some polarisation reaches 1 per μm at 3.32 eV, but from 3.81 to 4.09 eV none does, and only at 4.33 eV do they all. By axis, it is first reached at 3.32 eV across c and 4.33 eV along c. In between, the strongest absorption falls back to 0.00 per μm, at 3.88 eV.", "Up to 10 eV, the mean ε₂, smoothed by 0.1 eV, has peaks of 0.47 at 5.4 eV, 3.4 at 7.6 eV and 4.6 at 9.5 eV.", "A weaker band lies below the main absorption, and the onset at 1 per μm may be either's.", "The remaining notes are on the crystal's structure and ground state.", "The magnetic order is undecided, since the lowest states are too close to rank with confidence."]}, "run_times": {"this_property": ["HSE06 single point with band energies, 2 runs (14 atoms, 36 k-points, bands at 3 k-points, spin-polarised): 66 to 68 s each on 16 vCPUs (AMD EPYC).", "PBEsol+U single point, 2 runs (14 atoms, 18 k-points, spin-polarised): 4 to 5 s each on 4 vCPUs (AMD EPYC).", "PBEsol+U search for the lowest filling of the orbitals (14 atoms, 18 k-points, spin-polarised, light settings): 15 s on 4 vCPUs (AMD EPYC).", "r²SCAN+U single point with independent-particle optics, 2 runs (14 atoms, 288 k-points, spin-polarised): 17 s (1 k-point for the optics, 49 empty bands) and 4.0 min (74 empty bands, k·p interpolation between the k-points) on 16 vCPUs (AMD EPYC).", "Together these used 1.8 vCPU-hours."]}}